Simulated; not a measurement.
{"formula": "YNi6Sn6", "space_group": "Immm", "property": "relaxed structure and formation energy", "method": {"name": "r²SCAN", "program": "dft", "known_error": "On alloys and other crystals with few anions or none in our tests, it missed measured formation enthalpies by 0.05 eV per atom and volumes by 1.5% on average. Its competing phases and elements may have used any of our builds. Put on one zero, their energies agreed within 0.13 meV per atom in nine of ten, but about one magnetic run in fifty ended in another state."}, "notes": ["A learned potential took the relaxation's first steps, and DFT finished it. No distortion of lower symmetry was looked for, except any that an order of spins or orbitals brings, so the crystal may be unstable against one.", "The values with spin–orbit coupling rest on a further run, with no atom moved. All the others leave it out.", "The hull is built from a list of measured and predicted phases of these elements, in the same method. Most of those were relaxed by a learned potential and then loosely by DFT, which in a few left the potential's cell as it was.", "In our tests the cohesive energies of 22 transition metals missed by 0.4 eV per atom on average, and a compound carries its elements' errors in proportion.", "The states at the Fermi level are averaged over about 0.1 eV.", "A label such as Ni1 counts that element's sites, in the structure's order.", "The formation energy is relative to hcp Y (ferromagnetic in r²SCAN, unlike the real metal; the moments lower that metal by about 40 meV per Y atom), ferromagnetic fcc Ni and grey Sn.", "r²SCAN puts grey tin, the reference for Sn, about 0.1 eV per atom too far below white tin, the metal (against the real difference in Mehl et al., arXiv:2010.07168). So a metal's formation energy can be about 0.1 eV too high for each Sn atom, as our fit to measured intermetallics also finds, with a wide scatter. That changes its energy above the hull only where elemental Sn is a competing phase."], "values": {"formation_energy_eV_per_atom": -0.262, "energy_above_hull_meV_per_atom": 78, "cohesive_energy_eV_per_atom": 4.23, "band_gap_eV": 0.0, "states_at_fermi_level_per_eV_per_atom": 0.38, "unenhanced_sommerfeld_coefficient_mJ_per_K2_per_mol_of_atoms": 0.9, "density_g_per_cm3": 8.88, "volume_Å3_per_atom": 16.59, "magnetic_order": "none", "formation_energy_with_spin_orbit_eV_per_atom": -0.26, "band_gap_with_spin_orbit_eV": 0.0, "states_at_fermi_level_with_spin_orbit_per_eV_per_atom": 0.38, "dimensions_of_bonding": 3, "is_polar": false, "nearest_neighbours_Å": {"Ni–Sn": 2.62, "Y–Sn": 2.88}, "neighbours": {"Y": "8 Sn (2 at 2.88, 2 at 3.12 and 4 at 3.13 Å) and 12 Ni (8 at 3.44 and 4 at 3.46 Å)", "Ni1": "6 Sn (2 at 2.62, 2 at 2.66 and 2 at 2.81 Å) and 4 Ni at 2.69 Å", "Ni2": "6 Sn (2 at 2.65, 2 at 2.66 and 2 at 2.79 Å), 4 Ni (2 at 2.69 and 2 at 2.71 Å) and 2 Y at 3.44 Å", "Sn1": "6 Ni (4 at 2.79 and 2 at 2.81 Å), 7 Sn (1 at 2.80, 2 at 3.39 and 4 at 3.41 Å) and 1 Y at 2.88 Å", "Sn2": "6 Ni (2 at 2.62 and 4 at 2.66 Å), 3 Sn (1 at 3.05 and 2 at 3.13 Å) and 1 Y at 3.12 Å", "Sn3": "6 Ni (4 at 2.65 and 2 at 2.66 Å), 5 Sn (1 at 3.12, 2 at 3.13 and 2 at 3.39 Å) and 2 Y at 3.13 Å"}, "lowest_mixture_of_other_formulas": [{"formula": "Ni6Sn5", "space_group": "C2/c", "share_of_atoms": 0.705, "formation_energy_eV_per_atom": -0.226, "structure_is_from": "our own calculations"}, {"formula": "YNiSn2", "space_group": "Pnma", "share_of_atoms": 0.256, "formation_energy_eV_per_atom": -0.6, "structure_is_from": "the Materials Project"}, {"formula": "YNiSn", "space_group": "Pnma", "share_of_atoms": 0.038, "formation_energy_eV_per_atom": -0.708, "structure_is_from": "the Materials Project"}], "energy_above_that_mixture_meV_per_atom": 78}, "structure": {"cell": {"a": 5.42, "b": 8.561, "c": 9.295}, "sites": [["Y", "2a", 0, 0, 0], ["Ni", "4h", 0, 0.2489, 0.5], ["Ni", "8k", 0.25, 0.25, 0.25], ["Sn", "4g", 0, 0.3367, 0], ["Sn", "4i", 0, 0, 0.3357], ["Sn", "4j", 0.5, 0, 0.1677]], "relaxed_in": "r²SCAN", "before_relaxation": {"source": "a calculated one from the Alexandria database", "space_group": "Immm", "cell": {"a": 5.462, "b": 8.651, "c": 9.401}, "sites": [["Y", "2a", 0, 0, 0], ["Ni", "4h", 0, 0.2497, 0.5], ["Ni", "8k", 0.25, 0.25, 0.25], ["Sn", "4g", 0, 0.3366, 0], ["Sn", "4i", 0, 0, 0.3357], ["Sn", "4j", 0.5, 0, 0.168]]}}, "notes_on_the_results": {"notes": ["Another structure of this formula, one built by analogy with a form of YMn₆Sn₆, in space group P6/mmm, lies 11 meV per atom above the crystal.", "No lower state came from starting with parallel or opposed spins."]}, "run_times": {"relaxation_and_ground_state": ["The learned potential PET-OMat, first guess at the structure, which DFT may not use (13 atoms): 7 s on 4 vCPUs (Intel Xeon).", "r²SCAN single point, 6 runs (13 atoms): from 22 s (160 k-points, light settings) to 54 s (160 k-points, spin-polarised, light settings) on 4 vCPUs (Intel Xeon), summing to 4.3 min.", "r²SCAN single point, 5 runs: from 8 s (13 atoms, 500 k-points) to 35 s (13 atoms, 160 k-points, spin-polarised, light settings) on 16 vCPUs, summing to 1.7 min.", "r²SCAN relaxation (13 atoms, 180 k-points, 5 steps): 24 s on 16 vCPUs (Intel Xeon).", "r²SCAN single point with band energies (13 atoms, 256 k-points, bands at 182 k-points): 11 s on 16 vCPUs (AMD EPYC).", "r²SCAN single point with density of states (13 atoms, 128 k-points, 1,024-point k-mesh for the density of states): 19 s on 16 vCPUs (Intel Xeon).", "r²SCAN+SOC single point with density of states (13 atoms, 128 k-points, 1,024-point k-mesh for the density of states): 69 s on 16 vCPUs (Intel Xeon).", "Together these used 77 vCPU-minutes."]}}